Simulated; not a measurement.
{"formula": "Sr2NiAsO6", "space_group": "Fm-3m", "property": "magnetic ground state among collinear orders", "method": {"name": "r²SCAN+U (U = 2.4 eV on Ni)", "program": "dft", "known_error": "On oxides and halides with a U in our tests, it told rightly whether a magnet has a net moment or is an antiferromagnet in 158 of 184, missed measured ordered moments by 0.3 μB on average, and gave an order to 10 of 11 that really have none. Its competing phases and elements may have used any of our builds. Put on one zero, their energies agreed within 0.13 meV per atom in nine of ten, but about one magnetic run in fifty ended in another state."}, "notes": ["The moments are spins alone, and a site's is that within a sphere whose radius is about 0.4 of its atom's shortest bond."], "caution": "Some of these results are doubtful; see the notes after them.", "values": {"magnetic_order": "ferromagnetic", "kind_of_order_is_decided_in_this_method": true, "net_moment_μB_per_formula_unit": 3.0, "magnetisation_T": 0.3, "site_moments_μB": {"Ni": 1.76, "O": 0.18}, "spin_polarisation_at_fermi_level_percent": -100, "whole_band_gap_of_the_insulating_spin_eV": 3.41, "list_of_orders": [{"order": "parallel spins", "energy_meV_per_magnetic_atom": 0}, {"order": "spins opposed in 2/3 of the Ni–Ni pairs at 5.47 Å", "energy_meV_per_magnetic_atom": 13.7}, {"order": "spins opposed in 1/4 of the Ni–Ni pairs at 5.47 Å", "energy_meV_per_magnetic_atom": 28}, {"order": "spins opposed in half of the Ni–Ni pairs at 5.47 Å", "energy_meV_per_magnetic_atom": 49}]}, "structure": {"cell": {"a": 7.735}, "sites": [["Sr", "8c", 0.25, 0.25, 0.25], ["Ni", "4a", 0, 0, 0], ["As", "4b", 0.5, 0.5, 0.5], ["O", "24e", 0.2642, 0, 0]], "relaxed_in": "r²SCAN+U (U = 2.4 eV on Ni)", "starting_structure": "a guess, made by putting other elements into a known structure and scaling its cell"}, "ground_state": {"method": "r²SCAN+U", "program": "dft", "energy_above_hull_meV_per_atom": 164}, "notes_on_the_results": {"notes": ["By their coarse meshes of k-points, the list's energies can be several meV off.", "The polarisation is averaged over about 0.1 eV, and is negative since it favours the minority spin.", "The crystal's relaxation began in space group I4/m with 10 atoms in the primitive cell, and ended within 0.03 Å of the higher symmetry of space group Fm-3m.", "This is the lowest state found from seven collinear starts. The list's distances and energies, per Ni, are from rougher runs with fewer k-points, on the structure relaxed from parallel spins. With the two compared states relaxed and with the full k-points, the best other state lies 7.2 meV per Ni higher. The list leaves out the state without moments, which lies at +1248.", "The Ni ions lie on a symmetry axis and, by a rough count from the net moment, may have their d level partly filled. Uniform strains that split it led to no clearly lower state, but no run started from a Jahn–Teller distortion that alternates from ion to ion. So r²SCAN+U could have missed a gap that needs such a distortion, or an order of the orbitals or charges.", "The electrons with a U may settle in several states, and this is the lowest that a search found in this cell.", "It is a half-metal, with its gap in the majority spin.", "The crystal comes out as a metal with its U, which suits insulators: a U favours moments, and an order of charges or orbitals that would open a gap can be missed."]}}